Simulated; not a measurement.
{"subject": "Diffusion of one Hf adatom on 4H-SiC(0001), with one H on each top Si atom", "series": ["Adatoms on 4H-SiC(0001), with one H on each top Si atom, in which the adatom changes"], "substrate": "The cell has C₄₈H₂₄Si₄₈ and one adatom, in 10.65 × 10.65 Å at 120°, and is 26.3 Å high. The slab was cut from the bulk crystal, with 4 bilayers and an H-capped back. The lowest bilayer and its H are held. Its lattice constants are r²SCAN+rVV10's. It ends on a hexagonally stacked bilayer, which is one of this polytype's two sorts of terrace. The clean slab was relaxed in each semilocal method, also from one random shake, which found nothing lower by over 0.02 eV.", "method": {"r²SCAN+rVV10": "Plane-wave PAW in the DFT code, with a cutoff of 510 eV (the middle of a smooth one), 2 × 2 k-points centred on Γ, Gaussian smearing of 0.01 eV extrapolated to zero, and a dipole correction. Spin is collinear, with a free moment. Each site and saddle is converged to 0.03 eV/Å on DFT's own forces, and each saddle's DFT curvature along its path is negative or nearly zero, unless a doubt says otherwise. Forces had an SCF tolerance of 1e-6 eV an atom, which is looser than the default. Each energy had the default, and the program's search for lower electronic states.", "rev-vdW-DF2": "Converged in the same way in the same cell, with a cutoff of 510 eV. r²SCAN+rVV10's points didn't give its barriers, so it had a search of its own, from those paths.", "PBEsol": "Converged in the same way in the same cell, with a cutoff of 510 eV. Its points began at r²SCAN+rVV10's, and it had no search of its own for other sites or paths.", "HSE06+D3(BJ)": "Single points on r²SCAN+rVV10's structures, at 510 eV, with the search for lower electronic states. D3 has its published weights, under which its coefficients can jump along a path, so the barriers are HSE06's without it. Only each route's highest saddle was repeated.", "search": "The learned potential PET-MAD-S v1.6.0, corrected to this case's 239 r²SCAN+rVV10 points, proposed the structures. From 6 unlike places it found 2 sites and traced 14 paths between sites. Exchange with the surface's atoms isn't covered. Every energy here is DFT's, but which sites a saddle joins, and the stability of each point in other directions, rest on that corrected potential. Two uncorrected potentials also relaxed starts on and between the surface's caps, and gave no new low site. One more round let routes stop at minima beneath the surface that lie above the lowest site, and gave no clearly lower route on the corrected potential.", "left_out": "The energies have no zero-point or thermal part, and no spin–orbit coupling. The cell is neutral, and the surface has no defects but those named."}, "known_errors": ["Against 87 measured barriers on flat faces, mostly of metals, r²SCAN+rVV10's median error is 26% (0.08 eV), more often too high than too low, which misses our mark of 20%. Between cases that share an adatom or a substrate and differ by over 0.1 eV, it has the right order in 169 of 186 pairs, with a mean error of 47% of the mean difference. The measurements have errors too, and those of different laboratories sometimes differ severalfold. Only 9 of them aren't on metals (Ge(001), Si(001), TiO2(110), graphene), and there the median error is 31% (0.09 eV), or 26% in PBEsol.", "Against 26 measured adsorption energies of metal atoms, nearly all on metals, r²SCAN+rVV10's median error is 26% (0.53 eV; always guessing the measured median gives 15%), and it binds too strongly in 21. That misses our mark of 10%.", "A harder search from other starts, begun on another potential, was made for 19 random cases of this sort (4 slower ones, on the less symmetric faces above all, had not ended, and may do worse). It changed 1 of 18 barriers by over 0.03 eV (+0.12 eV), and 3 more had a value in only one of the searches. Rearranged structures are only met by chance, and it met one over 0.1 eV below the usual search's lowest in 4 of those cases. In one its lowest site was 0.1 eV (3%) lower.", "Thicker or wider slabs of this sort weren't tried with an adatom."], "meanings": "An adsorption energy is from the clean slab and the free atom, and is negative where the atom binds. A barrier for hopping is the highest saddle on the lowest route that was found from the adatom's lowest site to a copy of it, less that site's energy. A structure counts as rearranged, and not as a site, if an atom of the slab has left its place, or if the adatom lies over 2 Å below where it would touch the slab from above (by covalent radii). Hydrogen isn't counted in that height, and at a site the hydrogens may have turned, and one may have left its atom, by up to 4.2 Å.", "doubts": ["Some of these results are doubtful; see the notes after them."], "energies_eV": {"barrier for hopping, in the easiest direction": {"r²SCAN+rVV10": 0.744, "rev-vdW-DF2": 0.754, "PBEsol": 0.911, "HSE06": 0.761}, "barrier for hopping, in any other direction": {"r²SCAN+rVV10": 0.793, "rev-vdW-DF2": 0.754, "PBEsol": 0.918, "HSE06": 0.82}, "adsorption energy": {"r²SCAN+rVV10": -2.778, "rev-vdW-DF2": -2.548, "PBEsol": -3.203, "HSE06+D3(BJ)": -2.906}, "adsorption energy in the rearranged structure": {"r²SCAN+rVV10": -3.209}}, "agreement_between_methods": ["The barrier for hopping spans 0.167 eV among these 4 methods, or 21% of their mean size.", "The adsorption energy spans 0.655 eV among these 4 methods, or 23% of their mean size.", "They agree on the sign of each energy that more than one of them gives."], "routes_in_r²SCAN+rVV10": {"barrier for hopping, in the easiest direction": "On the corrected potential the route has 1 move, of 3.1 Å, and advances by (2.7, -1.5) Å. At its highest saddle it is mostly the surface's atoms that move.", "barrier for hopping, in any other direction": "On the corrected potential the route has 7 moves, of 1.5, 0.2, 1.5, 3.1, 1.5, 0.2 and 1.5 Å, and advances by (0.0, 3.1) Å. A move of under 0.3 Å is the surface's own rearrangement, such as a dimer's flip."}, "sites_and_saddles_in_r²SCAN+rVV10": {"lowest site": {"nearest_neighbours_A": "1 H at 1.86, 2 H at 1.99, 1 Si at 2.56, 1 C at 2.64, 2 Si at 2.79", "height_over_the_clean_slab's_outermost_atom_A": 0.54, "most_displaced_atom_of_the_slab": "H, by 2.65 Å, with its neighbours 1 Hf at 1.86 Å", "adatom's_Bader_charge_e": 1.46, "adatom's_Hirshfeld_moment_muB": 1.19, "cell's_moment_muB": 2.0, "highest_filled_and_lowest_empty_level_at_the_sampled_k_points_from_the_vacuum_eV": {"r²SCAN+rVV10": [-4.65, -3.71], "HSE06+D3(BJ)": [-4.83, -3.47]}, "atoms_around_the_adatom_A": "Hf 0.00 0.00 0.00; H 0.21 0.38 1.81; H -1.92 -0.14 -0.50; H 0.84 -1.73 -0.50; Si 0.85 1.47 -1.92; C -0.06 -0.11 -2.64; Si -1.84 -0.11 -2.09; Si 0.83 -1.65 -2.09; H -1.83 2.97 -0.53; H 3.49 -0.10 -0.53; H -1.83 -3.18 -0.53; C -0.05 2.98 -2.65; C 2.61 1.44 -2.65; Si -1.81 2.96 -2.02; Si 3.48 -0.09 -2.02; C -2.73 1.43 -2.64; C 2.61 -1.65 -2.64; C -2.73 -1.65 -2.64; C -0.06 -3.19 -2.64; Si -1.83 -3.18 -2.02"}, "saddle of the hop in the easiest direction": {"energy_over_the_lowest_site_eV": 0.744, "nearest_neighbours_A": "1 H at 1.86, 2 H at 2.09, 1 Si at 2.68, 1 Si at 3.09", "height_over_the_clean_slab's_outermost_atom_A": 0.92, "most_displaced_atom_of_the_slab": "H, by 2.44 Å, with its neighbours 1 Hf at 1.86 Å", "adatom's_Bader_charge_e": 1.36, "adatom's_Hirshfeld_moment_muB": 1.39, "cell's_moment_muB": 2.0, "highest_filled_and_lowest_empty_level_at_the_sampled_k_points_from_the_vacuum_eV": {"r²SCAN+rVV10": [-4.29, -3.33], "HSE06+D3(BJ)": [-4.52, -3.13]}, "adatom's_rough_share_of_the_motion_along_the_path": 0.03, "atoms_around_the_adatom_A": "Hf 0.00 0.00 0.00; H -0.54 0.97 1.49; H 1.89 -0.21 -0.87; H -0.76 -1.74 -0.87; Si -0.70 1.21 -2.28; Si 1.86 -0.21 -2.46; Si -0.75 -1.72 -2.46; H 1.90 2.79 -0.93; H -3.37 -0.25 -0.93; C 1.04 1.32 -3.09; C -1.67 -0.24 -3.09; C 1.03 -1.78 -3.04; H 1.90 -3.29 -0.92; Si 1.91 2.83 -2.43; Si -3.41 -0.24 -2.43"}, "saddle of the hop in another direction": {"energy_over_the_lowest_site_eV": 0.793, "nearest_neighbours_A": "1 H at 1.85, 1 H at 2.04, 1 H at 2.62, 1 Si at 2.66, 1 H at 2.79, 1 Si at 3.00", "height_over_the_clean_slab's_outermost_atom_A": 0.91, "most_displaced_atom_of_the_slab": "H, by 2.65 Å, with its neighbours 1 Hf at 1.85 Å", "adatom's_Bader_charge_e": 1.29, "adatom's_Hirshfeld_moment_muB": 1.45, "cell's_moment_muB": 2.0, "highest_filled_and_lowest_empty_level_at_the_sampled_k_points_from_the_vacuum_eV": {"r²SCAN+rVV10": [-4.29, -3.37], "HSE06+D3(BJ)": [-4.48, -3.15]}, "adatom's_rough_share_of_the_motion_along_the_path": 0.78, "atoms_around_the_adatom_A": "Hf 0.00 0.00 0.00; H 1.04 0.75 1.33; H -1.67 0.74 -0.89; H -1.39 -2.03 -0.90; Si 1.14 -0.67 -2.31; H 1.15 2.37 -0.92; Si -1.48 0.85 -2.47; C 0.28 0.89 -3.05; Si -1.46 -2.17 -2.42; Si 1.17 2.41 -2.42; C 0.29 -2.21 -3.06; C -2.39 -0.67 -3.05; H 1.15 -3.72 -0.92; H 3.84 0.88 -0.90"}, "other site 1": {"energy_over_the_lowest_site_eV": 0.723, "nearest_neighbours_A": "1 H at 1.86, 1 H at 2.06, 1 H at 2.18, 1 Si at 2.69, 1 Si at 3.08", "height_over_the_clean_slab's_outermost_atom_A": 0.95, "most_displaced_atom_of_the_slab": "H, by 2.58 Å, with its neighbours 1 Hf at 1.86 Å", "adatom's_Bader_charge_e": 1.34, "adatom's_Hirshfeld_moment_muB": 1.41, "cell's_moment_muB": 2.0, "highest_filled_and_lowest_empty_level_at_the_sampled_k_points_from_the_vacuum_eV": {"r²SCAN+rVV10": [-4.37, -3.4]}, "atoms_around_the_adatom_A": "Hf 0.00 0.00 0.00; H 0.96 0.45 1.53; H -1.31 1.32 -0.89; H -1.18 -1.59 -0.93; Si 1.35 -0.08 -2.32; Si -1.19 1.40 -2.47; Si -1.22 -1.61 -2.50; H 1.40 2.96 -0.96; C 0.55 1.47 -3.11; C 0.54 -1.64 -3.09; H 1.39 -3.14 -0.95; C -2.14 -0.10 -3.08; H -3.88 -0.09 -0.95; Si 1.42 2.98 -2.45"}, "rearranged structure": {"energy_over_the_lowest_site_eV": -0.431, "nearest_neighbours_A": "1 H at 1.83, 1 H at 1.86, 1 H at 1.96, 1 Si at 2.60, 1 C at 2.63, 1 Si at 2.65, 1 Si at 2.76", "height_over_the_clean_slab's_outermost_atom_A": 0.51, "most_displaced_atom_of_the_slab": "H, by 2.83 Å, with its neighbours 1 Hf at 1.86 Å", "adatom's_Bader_charge_e": 1.78, "adatom's_Hirshfeld_moment_muB": 0.0, "highest_filled_and_lowest_empty_level_at_the_sampled_k_points_from_the_vacuum_eV": {"r²SCAN+rVV10": [-6.02, -3.81]}, "atoms_around_the_adatom_A": "Hf 0.00 0.00 0.00; H -1.09 1.31 -0.66; H 0.55 0.10 1.77; H -1.78 -0.65 -0.50; Si 0.80 1.53 -1.94; C -0.11 -0.03 -2.62; Si 0.79 -1.59 -1.97; Si -1.88 -0.01 -2.03; H 3.41 -0.02 -0.52; H -1.90 -3.10 -0.52; H -1.97 3.20 -0.51; Si 3.43 -0.02 -2.01; C 2.56 1.52 -2.63; C 2.56 -1.56 -2.63; C -0.11 3.06 -2.60; C -0.12 -3.11 -2.62; C -2.79 1.52 -2.59; Si -1.90 3.07 -1.99; C -2.78 -1.55 -2.63; Si -1.89 -3.10 -2.01"}}, "in_the_other_searches": {"rev-vdW-DF2": {"lowest site": {"nearest_neighbours_A": "1 H at 1.87, 2 H at 2.00, 1 Si at 2.57, 1 C at 2.67, 2 Si at 2.81", "size_of_the_adatom's_moment_muB": 1.16}, "saddle of the easiest hop": {"nearest_neighbours_A": "1 H at 1.85, 1 H at 2.02, 1 H at 2.61, 1 Si at 2.66, 1 H at 2.74, 1 Si at 2.94", "size_of_the_adatom's_moment_muB": 1.36}}}, "clean_surface": {"band_edges_on_a_Γ_centred_3x3_mesh_from_the_vacuum_eV": {"r²SCAN+rVV10": [-6.13, -3.29], "HSE06+D3(BJ)": [-6.49, -3.07]}, "the_same_at_the_k_points_of_the_adatom's_runs,_which_can_miss_the_edges": {"r²SCAN+rVV10": [-6.13, -3.29], "HSE06+D3(BJ)": [-6.49, -3.07]}}, "free_atom": {"moment_muB": {"r²SCAN+rVV10": 2.0, "rev-vdW-DF2": 2.0, "PBEsol": 2.0, "HSE06+D3(BJ)": 2.0}}, "notes_on_the_results": {"doubts": ["The search in r²SCAN+rVV10 and rev-vdW-DF2 ended with a site or path that DFT hadn't converged and that might change a barrier.", "rev-vdW-DF2 converged on a lower minimum than the one given, which the search's last paths don't include, so it may have missed a lower site.", "The search met a structure in which the atom has gone beneath the surface, or displaced or reacted with its atoms, and which is 0.43 eV lower in r²SCAN+rVV10 and 0.59 eV lower in rev-vdW-DF2. So any barriers are those of a metastable adatom, and the barrier to that structure, which wasn't calculated, may be lower.", "In r²SCAN+rVV10 and rev-vdW-DF2 a path between sites that is lower than the hop leads down into a rearranged structure, on the corrected potential. It wasn't counted as a hop, so the atom may well sink or react before it hops, and no rates are given.", "At the lowest site one Si–H bond has gone from 1.49 to 3.94 Å, with that H 1.86 Å from the adatom. So the adsorption energy includes a partial or whole reaction with the surface, and a hop may break and remake such bonds. Routes on which the atom carries that H away weren't counted, and may be far easier."]}, "run_times": ["r²SCAN+rVV10 relaxation of a clean slab (120 atoms): 69 s on 16 vCPUs (AMD EPYC).", "search for sites and paths on the learned potential PET-MAD-S v1.6.0 (121 atoms): 308 s on 16 vCPUs (AMD EPYC).", "r²SCAN+rVV10 single points that steer the search in the DFT code, 43 runs (121 atoms): 12 to 42 s each on one H100.", "search for sites and paths on the learned potential PET-MAD-S v1.6.0, corrected to the DFT points so far, 27 runs (121 atoms): 683 to 12,161 s each on 16 vCPUs (AMD EPYC, Intel Xeon).", "r²SCAN+rVV10 points that settle a minimum, and its search for lower states, in the DFT code, 5 runs (121 atoms): 57 to 118 s each on one H100.", "r²SCAN+rVV10 points that settle a saddle, and its search for lower states, in the DFT code, 18 runs (121 atoms): 46 to 249 s each on one H100.", "search for sites between the caps, on the learned potential PET-MAD-S v1.6.0 (121 atoms): 69 s on 16 vCPUs (AMD EPYC).", "search for sites between the caps, on the learned potential PET-OMat-S v1.0.0 (121 atoms): 56 s on 16 vCPUs (AMD EPYC).", "r²SCAN+rVV10 single point of a clean slab, with the search for lower states, in the DFT code (120 atoms): 82 s on 16 vCPUs (AMD EPYC).", "r²SCAN+rVV10 states of a free atom in the DFT code (1 atoms): 101 s on 8 vCPUs (AMD EPYC).", "r²SCAN+rVV10 single point of a clean slab, for its band edges, in the DFT code (120 atoms): 12 s on one H200.", "rev-vdW-DF2 relaxation of a clean slab, 2 runs (120 atoms): 32 to 186 s each on 16 vCPUs (Intel Xeon, Intel Xeon 6975P-C).", "rev-vdW-DF2 points that settle a minimum, and its search for lower states, in the DFT code, 8 runs (121 atoms): 34 to 136 s each on one H100.", "PBEsol relaxation of a clean slab, 2 runs (120 atoms): 14 to 62 s each on 16 vCPUs (AMD EPYC, Intel Xeon 6975P-C).", "PBEsol points that settle a minimum, and its search for lower states, in the DFT code, 2 runs (121 atoms): 30 to 37 s each on one H100.", "r²SCAN+rVV10 single points for the adatom's vibrations in the DFT code, 2 runs (121 atoms): 24 s each on one H100.", "rev-vdW-DF2 single point of a clean slab, with the search for lower states, in the DFT code (120 atoms): 129 s on 16 vCPUs (Intel Xeon).", "rev-vdW-DF2 states of a free atom in the DFT code (1 atoms): 42 s on 8 vCPUs (AMD EPYC).", "rev-vdW-DF2 points that settle a saddle, and its search for lower states, in the DFT code, 18 runs (121 atoms): 51 to 280 s each on one H100.", "PBEsol single point of a clean slab, with the search for lower states, in the DFT code (120 atoms): 102 s on 16 vCPUs (Intel Xeon).", "PBEsol states of a free atom in the DFT code (1 atoms): 37 s on 8 vCPUs (AMD EPYC).", "PBEsol points that settle a saddle, and its search for lower states, in the DFT code, 3 runs (121 atoms): 48 to 93 s each on one H100.", "HSE06+D3(BJ) single point of a clean slab, with the search for lower states, in the DFT code (120 atoms): 382 s on 32 vCPUs (AMD EPYC).", "HSE06+D3(BJ) states of a free atom in the DFT code (1 atoms): 104 s on 8 vCPUs (AMD EPYC).", "HSE06+D3(BJ) single point of a clean slab, for its band edges, in the DFT code (120 atoms): 96 s on 32 vCPUs (AMD EPYC 9755).", "HSE06+D3(BJ) single points, with the search for lower states, in the DFT code, 2 runs (121 atoms): 86 to 143 s each on one H100.", "rev-vdW-DF2 single points that steer the search in the DFT code, 33 runs (121 atoms): 11 to 26 s each on one H100."]}